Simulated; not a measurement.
{"formula": "BiB4O6(OH)3", "space_group": "P-1", "property": "Seebeck coefficient against doping and temperature", "of": {"carriers": "holes"}, "method": {"name": "Boltzmann equation at a constant relaxation time, on HSE06's bands with spin–orbit coupling, as our own script fitted them to its levels and r²SCAN's", "program": "The DFT code and BoltzTraP2 26.3.1", "known_error": "In our only tests with gaps over 1 eV in r²SCAN, on three oxides and TiCoSb, whose gaps reach 2.2 eV, it fell short of all 14 measured coefficients, typically by a third. Our checks add no k-points between the lines that a note describes, so a value can occasionally be off by several times what they show, above all where many bands cross near an edge, as in a supercell."}, "notes": ["Each mass is that of one parabolic band with as many holes and the same conductivity or Seebeck coefficient.", "While one sign of carrier conducts, the coefficient depends on how the relaxation time changes with energy, and not on its length. The second set of values has scattering in proportion to the density of states, which in doped crystals missed measurements by more, nearly always falling short, and sometimes had the wrong sign.", "The highest power factor is sought among the dopings of 10¹⁷ to 10²¹ per cm³ that give the coefficient the carriers' own sign, and leave the Fermi level within 0.5 eV of the gap.", "Doping only moves the Fermi level in the static crystal's bands, which is crude at 10²¹ per cm³. Phonon drag and polarons are left out, and whether the crystal can be so doped or so heated isn't calculated.", "The remaining notes are on the crystal's structure and ground state.", "Without spin–orbit coupling, a wide gap in r²SCAN+rVV10 of an oxide of Bi is typically within about 10% of the measured edge of absorption.", "With spin–orbit coupling a gap in r²SCAN+rVV10 is usually too narrow, so it needn't be nearer the real one than the gap without."], "caution": "Some of these results are doubtful; see the notes after them.", "values": {"net_doping_per_cm3": [1e+18, 1e+19, 1e+20, 1e+21], "seebeck_coefficient_microvolt_per_K": {"300 K": [679, 481, 282, 88], "600 K": [732, 533, 334, 136], "900 K": [759, 560, 362, 161]}, "seebeck_coefficient_with_scattering_by_density_of_states_microvolt_per_K": {"300 K": [671, 473, 275, 78], "600 K": [726, 528, 329, 134], "900 K": [762, 564, 365, 170]}, "seebeck_coefficient_by_axis_microvolt_per_K": {"best conducting": {"300 K": [678, 480, 281, 85], "600 K": [730, 532, 333, 136], "900 K": [756, 558, 359, 159]}, "second": {"300 K": [693, 495, 297, 102], "600 K": [742, 543, 344, 141], "900 K": [769, 571, 372, 172]}, "third": {"300 K": [620, 421, 222, 28], "600 K": [676, 478, 279, null], "900 K": [716, 517, 319, null]}}, "conductivity_over_relaxation_time_1e18_per_ohm_m_s": {"300 K": [0.0078, 0.078, 0.77, 6.9], "600 K": [0.0066, 0.066, 0.66, 5.9], "900 K": [0.0057, 0.057, 0.57, 5.2]}, "conductivity_over_relaxation_time_by_axis_1e18_per_ohm_m_s": {"best conducting": {"300 K": [0.018, 0.18, 1.8, 16], "600 K": [0.015, 0.15, 1.5, 14], "900 K": [0.013, 0.13, 1.3, 12]}, "second": {"300 K": [0.0043, 0.043, 0.43, 4.4], "600 K": [0.0041, 0.041, 0.41, 3.9], "900 K": [0.0037, 0.037, 0.37, 3.5]}, "third": {"300 K": [0.00078, 0.0077, 0.071, 0.33], "600 K": [0.00041, 0.0041, 0.039, null], "900 K": [0.00028, 0.0028, 0.027, null]}}, "fermi_level_below_the_valence_band_top_eV": {"300 K": [-0.15, -0.09, -0.03, 0.06], "600 K": [-0.34, -0.22, -0.1, 0.05], "900 K": [-0.55, -0.37, -0.19, 0.01]}, "conductivity_mass_in_electron_masses": {"300 K": [3.6, 3.6, 3.7, 4.1], "600 K": [4.2, 4.2, 4.3, 4.7], "900 K": [4.9, 4.9, 5.0, 5.4]}, "seebeck_mass_in_electron_masses": {"300 K": [4.2, 4.2, 4.1, 3.1], "600 K": [3.2, 3.2, 3.1, 2.7], "900 K": [2.6, 2.6, 2.6, 2.3]}, "highest_power_factor_over_relaxation_time_1e10_W_per_m_K2_s": {"300 K": 8.0, "600 K": 12, "900 K": 14}, "doping_at_that_power_factor_per_cm3": {"300 K": 3e+20, "600 K": 6e+20, "900 K": 7e+20}, "seebeck_coefficient_at_that_power_factor_microvolt_per_K": {"300 K": 176, "600 K": 185, "900 K": 188}, "gap_of_these_bands_eV": 5.1}, "structure": {"cell": {"a": 4.272, "b": 8.506, "c": 10.426, "alpha": 113.29, "beta": 101.49, "gamma": 90.74}, "sites": [["Bi", "2i", 0.1663, 0.3275, 0.0448], ["H", "2i", 0.0519, 0.3569, 0.785], ["H", "2i", 0.0864, 0.9168, 0.3893], ["H", "2i", 0.4646, 0.5587, 0.3979], ["B", "2i", 0.0093, 0.1108, 0.2441], ["B", "2i", 0.114, 0.7862, 0.5122], ["B", "2i", 0.2508, 0.6231, 0.6543], ["B", "2i", 0.4546, 0.95, 0.1356], ["O", "2i", 0.0219, 0.103, 0.3848], ["O", "2i", 0.0854, 0.721, 0.751], ["O", "2i", 0.1199, 0.4395, 0.8852], ["O", "2i", 0.1365, 0.8039, 0.3905], ["O", "2i", 0.2223, 0.031, 0.8656], ["O", "2i", 0.2448, 0.6447, 0.5284], ["O", "2i", 0.3163, 0.7866, 0.0603], ["O", "2i", 0.3196, 0.093, 0.2086], ["O", "2i", 0.4192, 0.4985, 0.6776]], "relaxed_in": "r²SCAN+rVV10", "starting_structure": "a calculated one from the Open Quantum Materials Database"}, "ground_state": {"method": "r²SCAN+rVV10", "program": "dft", "energy_above_hull_meV_per_atom": 15, "magnetic_order": "none"}, "notes_on_the_results": {"notes": ["The bands are r²SCAN's, corrected by a fit to HSE06's own levels at 40 k-points. Near the edges the fit misses a point that is left out of it by about 1 meV, on average.", "The bands have a gap of 5.10 eV, against a gap of 4.27 eV in r²SCAN with spin–orbit coupling.", "Within 0.3 eV of their top, the valence bands have maxima at the zone-boundary point k = (0.5, 0.5, −0.5) (one valley) and at the zone-boundary point k = (0.5, 0, 0) (one valley, 0.26 eV lower). Here k is in the reciprocal axes of the conventional cell. Valleys with a barrier of under 15 meV between them count as one. Where two bands cross, the interpolation can make the crossing look like a valley.", "The sums count the calculated bands' states within 1.2 eV of the band edges, with BoltzTraP2's limit on the Fermi function's argument (fd._FD_XMAX) set to 60. For the second set, our script finds the mean squared velocity at each energy in bins of 0.005 meV, on up to eight randomly shifted k-meshes.", "BoltzTraP2 interpolated the bands from 1,284 k-points that symmetry leaves distinct, and misses further points near the edges by about 1 meV. The crystal's lattice planes lie up to 9.3 Å apart, so each k-point near a band edge was put on a line of 16 across the zone, at right angles to those planes. As a check, the sums were repeated with lines of half as many, and with a Fourier series that is smoother from one line to the next, each time with other random shifts. That changes the given tables of Seebeck coefficients and conductivities by 1% or less, with a coefficient's size taken as at least 86 μV/K and at most 500. The values along an axis are null wherever it conducts under 2% as well as the best, since the fit's errors of a few meV can exceed the bands' own dispersion along it.", "The values without an axis are for grains of all orientations side by side. In so low a symmetry the axes are the conductivity's principal ones, which are found anew at each doping and temperature. It can conduct under 5% as well along the third as it does at best, so the coefficient there is of little use."]}, "run_times": {"this_property": ["r²SCAN single point, 2 runs (34 atoms): 8 s (36 k-points) and 18 s (128 k-points) on 16 vCPUs (AMD EPYC).", "r²SCAN single point with band energies, 3 runs (34 atoms, 36 k-points): from 10 s (bands at 22 k-points) to 25 s (bands at 15 k-points) on 16 vCPUs, summing to 55 s.", "r²SCAN+SOC single point with band energies, 6 runs (34 atoms, 36 k-points): from 28 s (bands at 10 k-points) to 71 s (bands at 13 k-points) on 16 vCPUs, summing to 5.9 min.", "Gaussian-process model of a hybrid's correction to the bands, 3 runs: 1 to 2 s each on 4 vCPUs (Intel Xeon), summing to 5 s.", "HSE06+SOC single point with band energies, 3 runs (34 atoms, 16 k-points, light settings): from 87 s (bands at 12 k-points) to 96 s (bands at 9 k-points) on 32 vCPUs (AMD EPYC), summing to 4.7 min.", "r²SCAN+SOC single point with band energies, 12 runs (34 atoms, 36 k-points): from 67 s to 14 min (both of those: bands at 89 k-points) on 16 vCPUs (Intel Xeon), summing to 45 min.", "BoltzTraP2, band interpolation and Boltzmann transport, 3 runs (34 atoms, 8 bands): from 18 s (644 irreducible k-points) to 31 s (1,284 irreducible k-points) on 4 vCPUs, summing to 77 s.", "BoltzTraP2, band interpolation and search for valleys (34 atoms, 8 bands, 226 irreducible k-points): 3 s on 4 vCPUs (Intel Xeon).", "Together these used 16 vCPU-hours."]}}